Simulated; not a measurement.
{"formula": "NaCuOsO5", "space_group": "C2/c", "property": "Mössbauer parameters", "of": {"nucleus": "189Os"}, "method": {"name": "r²SCAN", "program": "dft", "known_error": "These runs use's own PAW data, which differ from the ground state's."}, "notes": ["The isomer shift is against a source of ¹⁸⁹Ir, from the density at the nucleus by a straight line that is fitted to the measured shifts of 5 sites. So few sites, none of them in an alloy, make the known error itself unsure, and three of them are complex ions, which we calculated in salts of our own choice. We haven't compared this nucleus's calculated couplings with measured ones.", "Spin–orbit coupling is left out, which can move the gradients at and beside Os. In our tests it moved some heavy elements' by next to nothing, and Bi's in Bi₂Se₃ by over half.", "The remaining notes are on the crystal's structure and ground state.", "The ground state's two gaps alone don't show whether spin–orbit coupling has inverted the bands.", "r²SCAN+U puts Cu's and Ag's filled d levels too high, so such a compound's gap is typically 0.8 to 1.5 eV too narrow, and can close.", "With spin–orbit coupling a gap in r²SCAN+U is usually too narrow, unless the bands are inverted, so it needn't be nearer the real one than the gap without."], "structure": {"cell": {"a": 6.569, "b": 9.279, "c": 7.233, "beta": 113.28}, "sites": [["Na", "4e", 0, 0.3357, 0.25], ["Cu", "4e", 0, 0.6923, 0.25], ["Os", "4a", 0, 0, 0], ["O", "4e", 0, 0.0718, 0.25], ["O", "8f", 0.1096, 0.1757, 0.6114], ["O", "8f", 0.2172, 0.4369, 0.9303]], "relaxed_in": "r²SCAN+U (U = 3 eV on Cu)", "starting_structure": "a calculated one from the Alexandria database"}, "values": {"sites": {"Os": {"isomer_shift_mm_per_s": -1.84, "quadrupole_coupling_mm_per_s": 26.61, "Vzz_1e21_V_per_m2": 37.4, "asymmetry": 0.19, "Vzz_axis": "towards a neighbouring O"}}}, "ground_state": {"method": "r²SCAN+U", "program": "dft", "energy_above_hull_meV_per_atom": 104, "magnetic_order": "none"}, "notes_on_the_results": {"notes": ["The parameters are for atoms at rest. Velocities are for the γ ray of 36.2 keV. They are calculated without the U, on the structure that r²SCAN+U gave. The coupling is eQVzz, for the ground level's tabulated quadrupole moment Q of +860 mb (Stone, IAEA, INDC(NDS)-0833, 2021).", "By Löwdin's projections in the DFT code, Os's d orbitals hold 5.47 electrons, and dxy + dx²−y² − (dxz + dyz)/2 − dz² is −0.04, with z along the axis of Vzz. These counts move charge from anions to cations, so they compare only between sites with like neighbours, and to about 0.03 electron. A positive imbalance makes Vzz more positive, but uneven p orbitals, which aren't counted, often outweigh it."]}, "run_times": {"this_property": ["r²SCAN single point with electric field gradients (16 atoms, 192 k-points): 35 s on 4 vCPUs (Intel Xeon).", "r²SCAN single point (16 atoms, 48 k-points): 12 s on 4 vCPUs (Intel Xeon).", "r²SCAN single point (16 atoms, 192 k-points): 11 s on 16 vCPUs (Intel Xeon).", "r²SCAN single point (16 atoms, 192 k-points): 19 s on 16 vCPUs (Intel Xeon).", "Together these used 11 vCPU-minutes."]}}